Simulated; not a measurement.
{"defect": "a vacancy of O", "place": "1.2 Å from the electrode's outer plane at interface 2", "stack": "amorphous Al₂O₃ between Mo(110) electrodes with 6.2 more O per nm²", "series": ["A vacancy of O, in a stack of amorphous Al₂O₃ between Mo(110) electrodes with 6.2 more O per nm², by its depth", "A vacancy of O at the interface, for amorphous Al₂O₃ between electrodes, by the electrode"], "model": "The clean cell has 259 atoms and an area of 112 Å², with sides of 10.3 and 10.9 Å. It repeats the electrode and the oxide with no vacuum, so it's a shorted capacitor with two interfaces, whose outer planes of metal are 19.3 Å apart. The electrode is 5 atomic planes of bcc Mo(110). It has r²SCAN's lattice. The oxide has 7 O atoms beyond its formula for each interface. So thin a glass lies partly in layers along the electrodes. The learned potential PET-MAD melted the oxide and cooled it over 19 ps to its bulk's density, with springs that kept the electrode whole and the layers from mixing. r²SCAN took one of 3 such stacks, in which less space charge was frozen than in the lowest, tried 14 local disturbances on it (none of the last round lowered it by over 0.06 eV), and relaxed its atoms and period. It is one model, and a real interface has many structures. A barrier comes from a straight line through the oxide's inner potentials, extended towards the metal, though in a glass they can bend. ", "method": "Plane-wave PAW DFT, with waves that fade out about a cutoff of 510 eV and end at 561, a shifted 2×2×1 k-mesh and 0.2 eV of Gaussian smearing, extrapolated to none. The meta-GGA r²SCAN relaxed all the atoms. The screened hybrid HSE06, the meta-GGA LAK and the GGA PBEsol are single points on its structures. Each functional's last run had a search for lower electronic states, and a free spin unless a note says otherwise. A hybrid gives the oxide the widest gap of these, and is the least suited to the metal. The learned potential PET-MAD relaxed 11 starts at this site. r²SCAN relaxed 2 of the resulting forms. Before r²SCAN's lowest form was chosen, another learned potential relaxed 64 distortions of the best so far, which gave no new form to try. The lattice is the clean stack's. Every formation energy includes r²SCAN's step to a 4×4×1 mesh, which is −0.05 eV. The oxide's band edges are its bulk's in the same functional, lined up by the potential at its inner atoms. A glass's lie in the tails of its bands. The cell is neutral, so any charge on the defect comes from the electrodes, whose Fermi level sets it. Every value is for this cell's 8.9 × 10¹³ defects per cm², with no correction to a lone defect. Inside the oxide that density favours smaller charges, lowers a positive defect's levels and raises a negative one's. No value has vibrations or temperature.", "known_errors": "Against 10 measured barriers for electrons, in stacks with stoichiometric interfaces, HSE06 was 1.34 eV off on average (42% of their size), mostly too low. That failed our check, as it did no better between like cases than predicting no change. Against 8 measured barriers for electrons, in stacks with oxidised interfaces, HSE06 was 0.80 eV off on average (25% of their size), mostly too low. That failed our check, as it did no better between like cases than predicting no change. A defect's shift of the barrier had the measured sign in 9 of 9 cases in HSE06, as a median over sites, though 7 of those medians were under 0.1 eV. No formation energy or size of a shift was checked. Where this model's barriers differ from a real gate's, a defect inside the oxide can take another charge there, and its energy differs by about its charge times that. In r²SCAN, doubling the cell's area (at one k-point) lowered the formation energies of charged defects inside the oxide by 0.07 to 0.21 eV in HfO₂ (four cases, averaging 3.5% of their mean size) and by 0.4 to 0.5 eV in SiO₂ (three, 23%). It moved two in amorphous Al₂O₃ by −0.1 and +0.7 eV, the second of which had rebuilt the small cell's glass, and two at an interface by up to 0.06 eV. A harder search, from other random starts, agreed within 0.02 eV in 22 of 23 sampled cases, and lowered one O vacancy in a glass by 1.4 eV (23%). Both used only PET-MAD. Further starts from another learned potential lowered 5 of 50 cases by over 0.1 eV, by a median of 0.4 eV (19%) and up to 4.8, and the method says whether this case had those. No search annealed, so a lower form can still be missed, above all in a glass.", "notes": ["In HSE06, LAK and r²SCAN the program warned that some Bader basins are unstable, as they can be in a metal, so those atoms' charges are less sure."], "conventions": "A formation energy exchanges atoms with O₂ molecules. Edges and peaks count from the Fermi level, and the near atoms' places from the defect, with z rising through the oxide from interface 1 to 2. The barrier runs from the Fermi level to the oxide's conduction edge. The bands' shift fades towards a far electrode because the two are shorted. The barrier's shift follows that of the bands back to the nearer interface, and a positive one raises the electrode's effective work function. A peak is one in the density of Kohn–Sham states on the oxide's atoms near the defect, between −5 and +2.8 eV, and isn't a charge transition level. An orbital of both spins that lay wholly on those atoms would count as two states. The energy of moving this site's O atom elsewhere is the vacancy's formation energy plus that of the O in its new place, in a separate cell with r²SCAN's structure, so the two don't interact. A negative scavenging energy means that the electrode's interior would take it. An O that is added at the interface often takes another's site and pushes that one along it or into the oxide, so its energy depends on this model's structure.", "the_site_in_the_clean_stack_in_r²SCAN": [{"atom": "O254", "bonds_angstrom": ["Al 1.78", "Mo 2.06", "Mo 2.10", "Mo 2.22"], "bader_charge": -1.39}], "formation_energy_eV": {"HSE06": 3.93, "LAK": 4.17, "r²SCAN": 4.23, "PBEsol": 3.97}, "scavenging_energies_eV": {"between the electrode's inner atoms": {"HSE06": 3.24, "LAK": 3.15, "r²SCAN": 3.09, "PBEsol": 2.78}}, "moving_its_O_to_the_nearer_interface_eV": {"HSE06": 0.03, "LAK": 0.11, "r²SCAN": 0.12, "PBEsol": -0.08}, "electron_barrier_of_the_clean_interface_eV": {"HSE06": 1.72, "LAK": 1.44, "r²SCAN": 1.4, "PBEsol": 0.95}, "shift_of_that_barrier_eV": {"HSE06": -0.05, "LAK": -0.05, "r²SCAN": -0.06, "PBEsol": -0.05}, "agreement_of_the_functionals": {"formation_energy": "the same sign in all, with a spread of 0.30 eV, or 7% of its mean size", "shift_of_the_barrier": "the same sign in all, with a spread of 0.01 eV"}, "relaxed_structure": {"r²SCAN": {"bonds_angstrom": {"Al198": {"O203": 1.8, "O114": 1.87, "O156": 1.95, "O256": 1.96, "Mo4": 2.7, "Mo8": 2.78}, "Mo4": {"O92": 2.16, "O156": 2.41, "Mo8": 2.56, "Mo5": 2.61, "Al198": 2.7, "Mo24": 2.77, "Mo19": 2.78, "Mo11": 2.87, "Mo9": 3.08, "Mo23": 3.16, "Mo20": 3.23}, "Mo8": {"O177": 2.21, "Mo23": 2.53, "Mo4": 2.56, "Mo9": 2.72, "Al198": 2.78, "Mo28": 2.8, "Mo27": 3.07, "Mo24": 3.09, "Mo11": 3.11, "Mo13": 3.3}, "Mo11": {"O185": 2.18, "Mo15": 2.48, "Mo26": 2.61, "Mo10": 2.66, "Mo23": 2.78, "Mo7": 2.81, "Mo4": 2.87, "Mo30": 3.03, "Mo8": 3.11, "Mo19": 3.22}}, "distances_across_the_vacancy_angstrom": {"Mo4–Mo8": {"now": 2.56, "clean": 2.73}, "Mo4–Mo11": {"now": 2.87, "clean": 3.0}, "Al198–Mo4": {"now": 2.7, "clean": 3.05}, "Al198–Mo8": {"now": 2.78, "clean": 3.1}, "Mo8–Mo11": {"now": 3.11, "clean": 3.1}, "Al198–Mo11": {"now": 3.84, "clean": 3.93}}, "new_bonds_between_host_atoms_angstrom": {"Mo5–O156": 2.5}, "largest_move_of_a_host_atom_angstrom": {"within 5 Å": 0.28, "beyond": 0.08}, "near_atoms_angstrom": {"Al198": [-1.02, -0.24, -1.2], "Mo4": [-0.98, 1.12, 1.13], "Mo8": [-0.64, -1.41, 1.3], "Mo11": [1.82, 0.5, 1.27], "O114": [-0.29, 0.93, -2.47], "O92": [-0.21, 2.69, -0.13], "O256": [0.04, -1.52, -2.24], "O156": [-2.2, 1.3, -0.94], "O177": [0.47, -2.8, -0.03], "Mo15": [2.04, -1.97, 1.13], "Al235": [-0.85, 2.49, -1.83], "O203": [-2.49, -1.11, -1.76], "O143": [2.63, -1.89, -0.93], "Al181": [1.23, -2.7, -1.69], "Mo23": [0.4, -0.54, 3.43], "O185": [3.4, 1.18, -0.05], "Al134": [-0.02, -0.39, -3.6], "Mo9": [-3.31, -0.9, 1.33], "Mo7": [1.23, 3.25, 1.28], "Mo19": [0.15, 2.23, 3.42], "Mo24": [-2.22, 0.17, 3.43], "Mo5": [-3.45, 1.97, 1.12], "Mo10": [4.4, -0.14, 1.25], "Mo26": [2.78, 1.51, 3.47], "Mo27": [0.67, -3.27, 3.35], "Mo28": [-1.96, -2.61, 3.45], "Mo30": [3.07, -1.17, 3.48], "Mo13": [-3.18, -3.51, 1.25], "Mo20": [-2.48, 2.85, 3.41]}}}, "electrons": {"HSE06": {"oxide_edges_nearest_the_defect_in_the_clean_stack_eV": {"valence": -3.72, "conduction": 1.72}, "those_edges_as_the_layer_of_defects_shifts_them_eV": {"valence": -3.73, "conduction": 1.71}, "peaks_that_it_adds_in_that_gap": "none found", "bader_electrons_gained_by_the_electrode": 0.97, "bader_charges": {"Al198": 2.12, "Mo4": 0.22, "Mo8": 0.07, "Mo11": 0.29}, "their_changes_from_the_clean_stack": {"Al198": -0.45, "Mo4": -0.37, "Mo8": -0.35, "Mo11": -0.21}, "spin_on_the_near_atoms_muB": 0.0, "shift_of_the_oxide's_bands_eV_by_distance_from_that_interface": {"4 Å": -0.01, "7 Å": -0.04, "10 Å": -0.04, "13 Å": -0.03, "16 Å": -0.01}}, "LAK": {"oxide_edges_nearest_the_defect_in_the_clean_stack_eV": {"valence": -3.04, "conduction": 1.44}, "those_edges_as_the_layer_of_defects_shifts_them_eV": {"valence": -3.05, "conduction": 1.43}, "peaks_that_it_adds_in_that_gap": "none found", "bader_electrons_gained_by_the_electrode": 0.88, "bader_charges": {"Al198": 2.02, "Mo4": 0.27, "Mo8": 0.1, "Mo11": 0.27}, "their_changes_from_the_clean_stack": {"Al198": -0.57, "Mo4": -0.3, "Mo8": -0.3, "Mo11": -0.21}, "spin_on_the_near_atoms_muB": 0.01, "shift_of_the_oxide's_bands_eV_by_distance_from_that_interface": {"4 Å": -0.01, "7 Å": -0.03, "10 Å": -0.04, "13 Å": -0.03, "16 Å": -0.01}}, "r²SCAN": {"oxide_edges_nearest_the_defect_in_the_clean_stack_eV": {"valence": -2.98, "conduction": 1.4}, "those_edges_as_the_layer_of_defects_shifts_them_eV": {"valence": -2.99, "conduction": 1.38}, "peaks_that_it_adds_in_that_gap": "none found", "bader_electrons_gained_by_the_electrode": 0.94, "bader_charges": {"Al198": 2.1, "Mo4": 0.25, "Mo8": 0.07, "Mo11": 0.28}, "their_changes_from_the_clean_stack": {"Al198": -0.48, "Mo4": -0.34, "Mo8": -0.35, "Mo11": -0.21}, "spin_on_the_near_atoms_muB": 0.0, "shift_of_the_oxide's_bands_eV_by_distance_from_that_interface": {"4 Å": -0.01, "7 Å": -0.04, "10 Å": -0.04, "13 Å": -0.03, "16 Å": -0.01}}, "PBEsol": {"oxide_edges_nearest_the_defect_in_the_clean_stack_eV": {"valence": -2.67, "conduction": 0.95}, "those_edges_as_the_layer_of_defects_shifts_them_eV": {"valence": -2.68, "conduction": 0.93}, "peaks_that_it_adds_in_that_gap": "none found", "bader_electrons_gained_by_the_electrode": 0.92, "bader_charges": {"Al198": 2.08, "Mo4": 0.24, "Mo8": 0.06, "Mo11": 0.28}, "their_changes_from_the_clean_stack": {"Al198": -0.44, "Mo4": -0.34, "Mo8": -0.36, "Mo11": -0.21}, "spin_on_the_near_atoms_muB": 0.0, "shift_of_the_oxide's_bands_eV_by_distance_from_that_interface": {"4 Å": -0.02, "7 Å": -0.04, "10 Å": -0.04, "13 Å": -0.03, "16 Å": -0.01}}}, "run_times": ["search of the defect's forms with the learned potential PET-MAD, 3 runs (258 to 260 atoms): 132 to 322 s each on 16 vCPUs (AMD EPYC, Intel Xeon).", "relaxation with r²SCAN, 16 runs (258 to 260 atoms): 69 to 320 s each on 16 vCPUs (AMD EPYC, Intel Xeon).", "single point with r²SCAN, 8 runs (258 to 260 atoms): 272 to 1,261 s each on 16 vCPUs (AMD EPYC, Intel Xeon).", "relaxations with a learned potential, and not DFT, 3 runs (258 to 260 atoms): 9 to 17 s each on one shared H100.", "single point with HSE06, 2 runs (258 to 259 atoms): 146 to 155 s each on one H200.", "single point with LAK, 4 runs (258 to 260 atoms): 894 to 1,856 s each on 16 vCPUs (AMD EPYC).", "single point with PBEsol, 4 runs (258 to 260 atoms): 379 to 781 s each on 16 vCPUs (AMD EPYC).", "survey of an interstitial's places with the learned potential PET-MAD, 2 runs (260 atoms): 127 to 163 s each on 16 vCPUs (AMD EPYC, Intel Xeon).", "single point with HSE06, 2 runs (260 atoms): 192 to 203 s each on one H100."]}